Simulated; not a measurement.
{"formula": "Zr4Co2Zn5", "space_group": "P2/m", "property": "electric field gradients and quadrupole couplings", "method": {"name": "r²SCAN", "program": "dft", "known_error": "In our tests on 74 crystals, none a known magnet or with a U, 83 quadrupole couplings lay typically 10% from the measured ones, but small ones can be far off, and in four salts with nearly degenerate d orbitals Fe's Mössbauer splittings were mostly 1.6 to 3 times too large."}, "notes": ["The gradients are for atoms at rest. Vzz is the tensor's principal value of largest size. A coupling is the size of eQVzz/h, for the isotope's tabulated quadrupole moment Q (Stone, IAEA, INDC(NDS)-0833, 2021). A site's number counts its element's sites in the structure's order.", "The gradients are those of the magnetic state, whose order, uneven filling of the orbitals or slight distortion can give a site a gradient or an asymmetry that the structure's symmetry forbids. Where it makes a site's atoms differ, the largest is given. An NQR line leaves out the hyperfine field of that order, which would split it.", "The remaining notes are on the crystal's structure and ground state.", "r²SCAN puts the magnetic metals Cr, Fe and Co too low in energy beside many of their compounds, so one that has been made can seem unstable, most of all where that element is among its competing phases.", "r²SCAN can give a metal moments that are too large, or that the real one lacks, and can choose the wrong order."], "caution": "Some of these results are doubtful; see the notes after them.", "structure": {"cell": {"a": 6.785, "b": 3.163, "c": 8.755, "beta": 93.14}, "sites": [["Zr", "2m", 0.2606, 0, 0.5498], ["Zr", "2m", 0.3451, 0, 0.1381], ["Co", "2n", 0.4364, 0.5, 0.3588], ["Zn", "1b", 0, 0.5, 0], ["Zn", "2n", 0.058, 0.5, 0.3016], ["Zn", "2n", 0.2963, 0.5, 0.8408]], "relaxed_in": "r²SCAN", "starting_structure": "a guess, made by putting other elements into a structure that a learned potential had relaxed, and scaling its cell"}, "values": {"sites": {"Zr1": {"Vzz_1e21_V_per_m2": -1.78, "asymmetry": 0.83, "isotope": "91Zr", "quadrupole_coupling_size_MHz": 7.59, "highest_NQR_line_MHz": 2.07}, "Zr2": {"Vzz_1e21_V_per_m2": 4.25, "asymmetry": 0.26, "isotope": "91Zr", "quadrupole_coupling_size_MHz": 18.1, "highest_NQR_line_MHz": 5.35}, "Co": {"Vzz_1e21_V_per_m2": 8.25, "asymmetry": 0.16, "Vzz_axis": "along b", "isotope": "59Co", "quadrupole_coupling_size_MHz": 83.7, "highest_NQR_line_MHz": 17.9}, "Zn1": {"Vzz_1e21_V_per_m2": -9.52, "asymmetry": 0.89, "isotope": "67Zn", "quadrupole_coupling_size_MHz": 28.1, "highest_NQR_line_MHz": 7.56}, "Zn2": {"Vzz_1e21_V_per_m2": -5.72, "asymmetry": 0.81, "isotope": "67Zn", "quadrupole_coupling_size_MHz": 16.9, "highest_NQR_line_MHz": 4.6}, "Zn3": {"Vzz_1e21_V_per_m2": -4.77, "asymmetry": 0.91, "isotope": "67Zn", "quadrupole_coupling_size_MHz": 14.1, "highest_NQR_line_MHz": 3.77}}}, "ground_state": {"method": "r²SCAN", "program": "dft", "energy_above_hull_meV_per_atom": 100, "magnetic_order": "antiferromagnetic"}, "notes_on_the_results": {"notes": ["By Löwdin's projections, Co's d orbitals hold 7.90 electrons, and dxy + dx²−y² − (dxz + dyz)/2 − dz² is +0.11, with z along the axis of Vzz. These counts move charge from anions to cations, so they compare only between sites with like neighbours, and to about 0.03 electron. A positive imbalance makes Vzz more positive, but uneven p orbitals, which aren't counted, often outweigh it.", "At Zr1, Zr2, Zn1, Zn2 and Zn3, a coarser mesh of k-points may change the gradient by up to a quarter, or by 0.04 × 10²¹ V/m² where it is small.", "Where the asymmetry is near 1, Vzz's sign and axis say little."]}, "run_times": {"this_property": ["r²SCAN single point with electric field gradients, 2 runs (22 atoms, spin-polarised): 1.9 min (240 k-points) and 3.6 min (540 k-points) on 16 vCPUs (AMD EPYC).", "r²SCAN single point (22 atoms, 256 k-points, spin-polarised): 2.6 min on 16 vCPUs (AMD EPYC).", "Together these used 2.2 vCPU-hours."]}}